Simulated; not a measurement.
{"material": "amorphous Ge₃₅Sn₁₂S₅₃", "nominal_atomic_percent": {"Ge": 35.0, "S": 53.0, "Sn": 12.0}, "how_its_cells_were_made": "A learned potential (a NEP) cooled 6 melts of about 100 atoms (starting temperature 1200 K) at 0.7 K/ps, under 0.3 GPa, and another, PET-MAD, annealed them. VASP, in r²SCAN+rVV10 without spin, then relaxed each glass's atoms and volume at 0 K. The melts were cooled under a load, which was chosen to bring six trial glasses near their measured densities. So fast a quench leaves more disorder than a real glass has, and the composition may really crystallise or unmix.", "cell": "Number 2 of 6. One cell's values scatter about the glass's.", "atoms_in_the_cell": {"Ge": 35, "S": 53, "Sn": 12}, "structure": {"method": "A learned potential's quench, last relaxed in r²SCAN+rVV10 by our DFT code.", "cubic_cell_side_angstrom": 13.508, "positions_angstrom": {"Ge": [[8.33, 0.91, 0.01], [0.96, 9.94, 9.49], [7.86, 9.09, 7.2], [0.58, 12.4, 0.2], [0.28, 1.61, 5.81], [0.71, 12.9, 6.81], [5.14, 4.41, 8.04], [3.74, 6.59, 7.96], [11.22, 1.88, 3.45], [4.55, 6.93, 5.57], [8.98, 0.96, 5.56], [10.98, 9.26, 3.15], [11.14, 4.04, 13.18], [8.93, 8.93, 13.5], [0.17, 9.93, 5.47], [7.7, 11.8, 9.21], [6.84, 6.28, 4.53], [0.03, 1.85, 11.73], [7.35, 6.97, 10.24], [12.11, 10.36, 1.13], [12.28, 3.3, 6.92], [6.66, 2.77, 6.63], [5.94, 9.65, 11.94], [3.47, 1.35, 7.66], [12.1, 11.88, 7.65], [10.38, 3.82, 2.03], [13.13, 6.37, 4.57], [6.56, 11.57, 1.49], [10.45, 0.22, 7.57], [2.48, 7.55, 11.67], [6.02, 9.49, 4.05], [13.19, 6.84, 0.84], [9.0, 5.91, 2.75], [9.79, 6.25, 6.91], [2.1, 1.91, 0.95]], "S": [[13.38, 1.22, 3.67], [10.75, 6.45, 4.89], [13.42, 8.59, 3.64], [10.33, 7.57, 1.61], [11.09, 9.6, 12.7], [6.75, 4.77, 9.73], [7.78, 11.29, 7.01], [5.62, 12.11, 9.85], [2.25, 13.15, 8.45], [1.19, 8.83, 7.13], [8.32, 2.83, 1.48], [9.32, 5.02, 12.12], [3.79, 2.87, 9.31], [3.34, 5.66, 10.91], [9.87, 8.35, 7.8], [12.08, 12.64, 1.1], [10.53, 5.17, 8.7], [8.67, 11.05, 1.04], [7.72, 5.58, 6.61], [0.61, 13.0, 11.61], [11.76, 1.79, 8.58], [8.8, 10.33, 10.42], [12.15, 10.4, 9.37], [0.79, 10.21, 0.45], [4.88, 10.55, 0.44], [3.25, 2.23, 12.64], [5.8, 3.26, 4.41], [13.12, 5.24, 2.61], [3.62, 9.49, 11.23], [11.05, 2.06, 12.06], [6.1, 7.25, 12.09], [2.41, 6.96, 0.36], [5.94, 8.14, 2.34], [3.11, 6.28, 3.86], [9.9, 0.08, 3.61], [1.88, 5.24, 7.47], [7.88, 8.55, 4.98], [8.89, 0.18, 9.29], [4.32, 9.24, 5.43], [1.51, 11.65, 5.08], [5.4, 0.69, 6.85], [6.21, 8.28, 8.5], [11.62, 10.65, 5.83], [13.48, 2.14, 0.56], [2.69, 3.02, 2.75], [0.52, 7.92, 10.61], [2.51, 2.35, 5.89], [6.12, 0.21, 1.0], [10.44, 2.91, 5.41], [7.13, 1.82, 11.72], [12.77, 5.4, 12.5], [2.41, 13.16, 1.36], [6.26, 11.66, 3.7]], "Sn": [[10.75, 11.82, 11.33], [4.25, 1.21, 4.14], [4.18, 13.19, 12.67], [13.28, 6.63, 7.42], [5.51, 3.9, 12.04], [7.46, 5.09, 0.5], [1.47, 4.24, 9.89], [4.65, 4.72, 2.49], [3.22, 8.58, 2.32], [9.08, 2.95, 10.29], [10.18, 7.13, 10.4], [4.19, 10.22, 8.67]]}}, "density": {"method": "The volume that VASP's r²SCAN+rVV10 gave after the learned potential's quench.", "known_error": "It was about 4% under the measured density in 32 chalcogenide glasses and films.", "g_per_cm3": 3.82}, "thermal_conductivity": {"method": "Calculated by the harmonic theory of Allen and Feldman, in r²SCAN+rVV10 without spin, by our plane-wave PAW DFT code. That relaxed the cell's atoms again at its volume, to 0.003 eV/Å, and found its force constants by perturbation theory, at 300 eV and Γ. They were interpolated to 4×4×4 wavevectors, with the long-ranged forces of the Born charges. A mode's diffusivity sums its couplings to the others by the heat flux, and we gave that sum's delta function a Gaussian's standard deviation of 0.53 meV, which is four spacings of the lower half of the modes. The modes have Bose–Einstein statistics, and the structure is frozen at every temperature. Anharmonicity, the long free paths of sound waves, any electrons' heat and a film's interfaces are left out.", "known_error": "It usually reads low, and it failed its check on changes. For about 35 chalcogenide glasses and films at room temperature, it gave a median of about 0.75 of the measured value, and 0.6 to 1.15 for eight in ten. Most bulk selenides read about 0.7, as did Ge₂Sb₂Te₅, the best-measured film, while one laboratory's films and two Te-rich glasses mostly read high. It followed the changes among bulk Ge–Ga–Se glasses, but among like tellurides it did worse than assuming none. Other temperatures are unchecked, and many such glasses soften or crystallise below 600 K.", "at_300_k_w_per_m_k": 0.222, "along_x_y_and_z_at_300_k_w_per_m_k": [0.215, 0.222, 0.228], "by_temperature_w_per_m_k": {"100 K": 0.181, "150 K": 0.202, "200 K": 0.213, "250 K": 0.218, "300 K": 0.222, "400 K": 0.225, "500 K": 0.227, "600 K": 0.228}}, "dielectric_response": {"method": "Perturbation theory in r²SCAN+rVV10 by our DFT code, on one shifted k-point, with the ions' part from the harmonic modes at Γ. One soft mode can dominate that part in a cell.", "known_error": "These weren't checked against measurements, and defect levels in a quenched cell's gap can inflate them. In 99 chalcogenide cells the electronic constant was a median 6% above that of a method in VASP, and the static one 9%. In this cell, the program warned that the k-points may be too few for this response.", "electronic_dielectric_constant": 9.41, "static_dielectric_constant": 18.6, "mean_born_charges_e": {"Ge": 2.2, "S": -2.11, "Sn": 2.92}}, "run_times": ["r²SCAN+rVV10 relaxation, perturbation theory with a field and Allen–Feldman sums in our DFT code (100 atoms): 527 s on 16 vCPUs (AMD EPYC)."]}